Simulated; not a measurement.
{"what": "Modifying a surface, as before an etch: added F, on bare Al(111)", "coverage": "3 F atoms in the cell, which is 3.6 per nm², or 1/4 for each (1×1) cell of the unreconstructed face", "series": "The coverage changes, through 1, 3, 4, 6, 9, 12, 18 and 24 in the cell.", "method": "Plane-wave PAW DFT in our DFT code, with a smooth cutoff centred on 570 eV, a shifted 4×4 mesh, a dipole correction, and Gaussian smearing of 0.2 eV, extrapolated to zero. Slabs and gases were relaxed in r²SCAN+rVV10. RPBE and rev-vdW-DF2 are single points on the r²SCAN+rVV10 structures and lattice, and of those only rev-vdW-DF2 has dispersion. The cell keeps the untreated lattice, so a modified layer can be strained. Energies have no zero-point, thermal or spin–orbit terms, and none is a barrier. Each slab's energy had a search for lower electronic states, spin-polarised ones included. Each gas is the lowest of a few shapes, in each functional's own lowest spin, which needn't be the measured ground state.", "starting_surface": "Al₆₀, over 82.7 Å². The slab was cut from the bulk crystal, with 5 atomic layers. The lowest 2 are held at the bulk's places.", "search": "Basin hopping with short anneals, on the learned potentials PET-MAD-XS and PET-MAD-S (1.6), which have no spin, tried 6,162 structures, with the added atoms on the surface, in its bonds and beneath it. The lowest structures at a lower coverage (repeated at other sites) and with other added elements were also tried here, first on a learned potential. The surface's own atoms could move, but none was added or lost. A structure didn't count if a molecule had come off, if two like added atoms had bonded, if one lay among the held atoms, or if it stood over 6 Å above the starting top. DFT calculated 16 of them and relaxed 6, with PET-MAD-S choosing the optimiser's steps. DFT ranked them without spin, apart from the few that had a search for lower states. The lowest in this cell needn't be the real surface's form, nor one that it can reach.", "known_errors": "This kind's check against measurements passed for structures, and missed for energies and levels. In r²SCAN+rVV10, 25 bond lengths of adatoms on metals, Si and Ge were off by a mean 1.3% (0.03 Å), and the commonest site was right in all 30 layers, though for I on Ni(100) the lowest structure was a rebuilt one, and not the measured overlayer. It overbound H, O, Cl and I on metals by a mean 12% of the bond to the free atom (0.41 eV in 14 cases, against a mark of 8%), and by 28% in the four with a halogen. On those 14, rev-vdW-DF2 erred by 12% and RPBE by 5%. They take the lowest calculated coverage, which can be below the measured one. In r²SCAN+rVV10, eight changes of a work function, ionisation energy or electron affinity were off by a mean 38% (0.51 eV, against a mark of 25%), and 11 of 12 measured signs were right. The largest error was 87% (2.6 eV), for O on diamond, where the search found a rebuilt layer that the real surface needn't have. Against nine measured enthalpies of reactions among main-group gases, the bare electronic energies were off by a mean 2% (0.16 eV) in r²SCAN+rVV10, 8% in RPBE, 5% in rev-vdW-DF2 and 2% in HSE06. Against four of tungsten's fluorides, which also lack spin–orbit coupling, r²SCAN+rVV10 overbound by a mean 7% (0.9 eV). Removal energies haven't been checked against measurements, and aren't etch rates. They can jump by several eV between coverages, with how well the hole heals. Of about 1,600 whose remaining atoms another calculation also reached, a fifth were over 10% lower with the rest in its lowest known form. RPBE's removal energies can be far below the others'. In one test each on Si, TiN and HfO₂, relaxing the slabs in RPBE at its own volume raised them by 1, 5 and 19% (up to 0.65 eV), which closed under a fifth of that difference. A second search, twice as hard and from another seed, ended over 0.05 eV a cell above or below the first in 3 of 78 plain overlayers, and in 33 of 76 rebuilt layers. Those 33 differed by a median 3% of the mean reaction energy (0.04 eV), and four by over 10%. On the same structures and one k-point, VASP differed from our DFT code by a mean 0.7% in both 173 reaction energies (0.01 eV) and 100 removal energies (0.03 eV). Lower structures can still have been missed. A rebuilt layer's shift of levels depends on the structure that its search ended in, which all the methods share. In 76 such layers a second search moved it by a mean 22% (0.24 eV) in r²SCAN+rVV10, and by up to 2 eV, with a change of sign. It moved 78 plain overlayers' shifts by a mean 4%, and seven of those by 0.05 to 0.5 eV.", "lowest_structure_in_r²SCAN+rVV10": "Back bonds broken in the cell: 7. Added atoms that lie beneath a neighbour: 0. Atoms other than H, N, O, S and halogens that lie over 1.2 Å from the starting places that they best match: 1 Al (up to 3.7 Å; 1 lifted by over 1.5 Å, and at most 2.2). New bonds among the surface's own atoms: 1 Al–Al.", "reaction_energies_eV (negative is downhill)": [{"reaction": "1/2 F₂(g) → F(surface)", "mean_from_the_starting_surface": {"r²SCAN+rVV10": -4.39, "RPBE": -3.92, "rev-vdW-DF2": -4.24}, "methods_on_its_sign": "they agree", "mean_from_1_to_3_in_the_cell": {"r²SCAN+rVV10": -4.48, "RPBE": -3.96, "rev-vdW-DF2": -4.31}}, {"reaction": "F(g) → F(surface)", "mean_from_the_starting_surface": {"r²SCAN+rVV10": -5.25, "RPBE": -4.9, "rev-vdW-DF2": -5.41}, "methods_on_its_sign": "they agree"}, {"reaction": "HF(g) → F(surface) + 1/2 H₂(g)", "mean_from_the_starting_surface": {"r²SCAN+rVV10": -1.58, "RPBE": -1.22, "rev-vdW-DF2": -1.52}, "methods_on_its_sign": "they agree"}], "taking_off_an_atom": {"about": "The energy to take one atom of the surface into the gas, alone or with ligands from within 5 Å. PET-MAD-S ranked up to 12 unlike atoms that have enough within that reach, mostly with only their own and the nearest others, and DFT relaxed what the easiest of those left behind. That had no further search, so each value is an upper bound on its reaction's energy in this cell. A lone atom was taken from a modified site. Bonds and moves are net changes, since a like atom can drop into the hole. Only these products were tried.", "from_this_surface": [{"leaves_as": "AlF(g)", "its_unpaired_electrons_in_r²SCAN+rVV10": 0, "energy_eV": {"r²SCAN+rVV10": 2.47, "RPBE": 1.64, "rev-vdW-DF2": 1.9}, "methods_on_the_sign": "they agree", "bonds_cut": {"Al–Al": 3, "Al–F": 3}, "net_bonds_gained_by_the_rest": {"Al–F": 2, "Al–Al": -3}, "its_ligands": "It had 1 of its 1 ligand already.", "atoms_tried": 9, "largest_move_of_the_rest_Å": 1.59}, {"leaves_as": "AlF₃(g)", "its_unpaired_electrons_in_r²SCAN+rVV10": 0, "energy_eV": {"r²SCAN+rVV10": 1.59, "RPBE": 0.74, "rev-vdW-DF2": 1.34}, "methods_on_the_sign": "they agree", "bonds_cut": {"Al–Al": 3, "Al–F": 2}, "its_ligands": "It had 3 of its 3 ligands already.", "atoms_tried": 4, "largest_move_of_the_rest_Å": 0.2}], "from_the_starting_surface": [{"leaves_as": "Al(g)", "its_unpaired_electrons_in_r²SCAN+rVV10": 1, "energy_eV": {"r²SCAN+rVV10": 4.39, "RPBE": 3.73, "rev-vdW-DF2": 3.83}, "methods_on_the_sign": "they agree", "bonds_cut": {"Al–Al": 9}, "atoms_tried": 1, "largest_move_of_the_rest_Å": 0.04}]}, "the_modified_layer": {"about": "All in r²SCAN+rVV10, as means over each group. For the surface's own atoms, two numbers are the values before and after the modification. Bonds are judged by distance. A back bond joins two of the starting surface's atoms, other than H and terminal groups, and counts as broken once it's 25% longer or another atom has gone into it. ICOHP (more negative for a stronger covalent bond, and not a bond energy) and the bond order ICOBI come from our DFT code's own, still provisional projection, and compare only between bonds of the same elements. Bader's charges are left out where their basins are in doubt. Löwdin's depend on the projection, and show only trends.", "added_atoms": [{"atoms": "2 F, bonded to 2 Al", "height_over_those_Å": 0.8, "Löwdin_charge_e": -0.47, "F–Al": {"length_Å": 1.838, "range_Å": [1.78, 1.9], "ICOHP_eV": -4.48, "ICOBI": 0.35}}, {"atoms": "1 F, bonded to 1 Al", "height_over_those_Å": 1.55, "Löwdin_charge_e": -0.53, "F–Al": {"length_Å": 1.64, "ICOHP_eV": -7.53, "ICOBI": 0.68}}], "lowest_and_highest_added_atom_over_the_starting_top_Å": [1.92, 3.78], "mean_distance_to_the_nearest_like_added_atom_Å": {"F": 2.7}, "the_surface's_atoms": [{"atoms": "2 Al, bonded to 1 F of the added atoms", "rise_Å": 0.11, "Bader_charge_e": [0.01, null], "change_of_Löwdin_charge_e": 0.28, "back_bonds_an_atom": {"before": 9.0, "kept": 9.0, "new": {"Al": 0.5}}, "kept_back_bonds": {"to": "Al", "length_Å": [2.833, 2.897], "ICOHP_eV": [-1.97, -1.77], "ICOBI": [0.305, 0.262]}}, {"atoms": "1 lifted Al, bonded to 3 F of the added atoms", "rise_Å": 2.23, "Bader_charge_e": [0.01, null], "change_of_Löwdin_charge_e": 1.23, "back_bonds_an_atom": {"before": 9.0, "kept": 2.0, "broken": 7.0, "new": {"Al": 1.0}}, "kept_back_bonds": {"to": "Al", "length_Å": [2.82, 2.778], "ICOHP_eV": [-2.21, -2.54], "ICOBI": [0.34, 0.361]}}], "broken_back_bonds_in_the_cell": 7}, "levels_eV": {"work_function_before_and_after": {"r²SCAN+rVV10": [4.19, 4.92], "RPBE": [4.02, 4.76], "rev-vdW-DF2": [4.24, 5.0]}, "its_change": {"r²SCAN+rVV10": 0.73, "RPBE": 0.74, "rev-vdW-DF2": 0.76}}, "other_structures": {"others_that_r²SCAN+rVV10_relaxed_to_within_0.01_to_0.2_eV_a_cell": 3, "some_with_other_sites_or_bonds (which needn't be the next lowest)": [{"r²SCAN+rVV10_energy_above_this_one_eV_a_cell": 0.14, "added_atoms": "2 F bonded to 1 Al; 1 F bonded to 2 Al. Broken bonds of the surface's own: 6."}, {"r²SCAN+rVV10_energy_above_this_one_eV_a_cell": 0.23, "added_atoms": "3 F bonded to 2 Al. Broken bonds of the surface's own: 0."}]}, "structure": {"about": "Relaxed in r²SCAN+rVV10, in Cartesian Å, and without its 36 deepest atoms.", "cell": [[9.77, 0.0, 0.0], [-4.885, 8.461, 0.0], [0.0, 0.0, 29.0]], "added": ["F -0.30 4.36 15.08", "F 1.44 3.04 13.31", "F 1.34 5.68 13.21"], "others": ["Al 0.22 4.33 13.52", "Al 1.67 2.78 11.44", "Al 1.76 5.74 11.37", "Al -0.99 4.18 11.28", "Al 6.44 2.78 11.25", "Al 4.12 7.09 11.23", "Al -3.24 8.46 11.23", "Al 6.47 5.65 11.23", "Al 4.06 1.37 11.23", "Al 6.52 0.04 11.22", "Al 4.08 4.23 11.21", "Al 8.94 1.38 11.21", "Al 0.81 4.24 9.08", "Al 0.80 7.04 9.00", "Al -1.62 5.66 8.97", "Al -1.61 8.44 8.94", "Al 0.82 1.42 8.93", "Al 3.25 2.81 8.92", "Al 8.14 2.83 8.91", "Al 8.13 0.02 8.90", "Al 3.26 5.64 8.90", "Al -4.07 7.06 8.90", "Al 5.70 1.41 8.90", "Al 5.69 4.23 8.90"]}, "run_times": ["r²SCAN+rVV10 relaxation of the starting surface in our DFT code, with other functionals' single points (60 atoms): 284 s on 16 vCPUs (AMD EPYC).", "r²SCAN+rVV10 relaxations of a gas in our DFT code, with other functionals' single points, 7 runs (1 to 4 atoms): 29 to 1,851 s each on 8 vCPUs (AMD EPYC, Intel Xeon).", "relaxations with the treatment undone, on the learned potential PET-MAD-S (1.6): 25 s on 32 vCPUs (Intel Xeon).", "r²SCAN+rVV10 relaxations of the surfaces that products leave behind, in our DFT code, with other functionals' single points, 2 runs (59 atoms): 225 to 1,013 s each on 32 vCPUs (AMD EPYC 9755, Intel Xeon).", "basin hopping on the learned potentials PET-MAD-XS and PET-MAD-S (1.6), 2 runs (63 atoms): 477 to 742 s each on 16 vCPUs (AMD EPYC, Intel Xeon).", "r²SCAN+rVV10 relaxations of a coverage's candidates in our DFT code, with other functionals' single points (63 atoms): 3,015 s on 32 vCPUs (Intel Xeon).", "relaxations with a learned potential, and not DFT, 2 runs (63 atoms): 1 s each on one shared H100."]}